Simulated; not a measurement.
{"formula": "LaGeSi", "space_group": "Immm", "property": "Bader charges", "method": {"name": "r²SCAN, with Bader's analysis of the density", "program": "our DFT code", "known_error": "In our tests on over 100 crystals, our DFT code's and VASP's mean charges of an element differed by 0.01 e in the median, and by about 0.3 e at most, in perchlorates, where our DFT code's match a calculation with all the electrons."}, "notes": ["A Bader charge is not an oxidation state: in a salt it's usually smaller, and in an alloy it also counts how the atoms share the space.", "Our own script averages the atoms' charges, and gives any maximum of the density on a bond between two like atoms of a non-metal or metalloid to those atoms.", "Electrons between the atoms, as in an electride, count as an atom's unless the density has a maximum there."], "caution": "The crystal's structure or ground state is in some doubt; see the notes after the results.", "structure": {"cell": {"a": 4.019, "b": 7.911, "c": 8.726}, "sites": [["La", "4i", 0, 0, 0.2503], ["Ge", "4g", 0, 0.3216, 0], ["Si", "4h", 0, 0.3507, 0.5]], "relaxed_in": "r²SCAN", "starting_structure": "a calculated one from the Alexandria database"}, "values": {"mean_charges_e": {"La": 1.45, "Ge": -0.86, "Si": -0.59}, "mean_basin_volumes_Å3": {"La": 23.1, "Ge": 24.6, "Si": 21.6}}, "ground_state": {"method": "r²SCAN", "program": "our DFT code", "energy_above_hull_meV_per_atom": 53, "magnetic_order": "none"}, "notes_on_the_results": {"notes": ["The remaining notes are on the crystal's structure and ground state.", "Another structure of this formula, one from OQMD in space group Imma, lies 36 meV per atom below the crystal."]}, "run_times": {"this_property": ["Our DFT code, r²SCAN single point with Bader charges (6 atoms, 720 k-points): 34 s on 4 vCPUs (Intel Xeon)."]}}